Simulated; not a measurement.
{"formula": "Tl2Pt(CN)4", "space_group": "P2_1/c", "property": "elastic stiffness", "method": {"name": "r²SCAN, from the stresses under strains of about 1% with the atoms relaxed, at 0 K", "program": "dft", "known_error": "In our tests of r²SCAN on semiconductors and insulators without moments, the bulk modulus was typically 6% from the measured one (167 crystals), and the shear modulus 4%, mostly too high (57)."}, "notes": ["The constants are the independent ones, in Voigt's notation, with x along a and y in the plane of a and b.", "The first three moduli are a polycrystal's, as Hill's means of Reuss's and Voigt's bounds, and they give the sound speeds and the Debye temperature. The hydrostatic bulk modulus is a single crystal's, in the limit of zero pressure. The minimum conductivity is Cahill's estimate of what vibrations alone would carry in the same solid fully disordered, at high temperature, and isn't the crystal's.", "An elastically stable crystal can still have unstable vibrations.", "The values leave out spin–orbit coupling.", "The remaining notes are on the crystal's structure and ground state.", "The gap in r²SCAN is typically 20 to 30% too narrow, by our tests.", "With spin–orbit coupling a gap in r²SCAN is usually too narrow, so it needn't be nearer the real one than the gap without."], "caution": "Some of these results are doubtful; see the notes after them.", "structure": {"cell": {"a": 6.394, "b": 7.329, "c": 9.937, "beta": 112.23}, "sites": [["Tl", "4e", 0.3088, 0.1482, 0.5801], ["Pt", "2a", 0, 0, 0], ["C", "4e", 0.005, 0.4997, 0.7009], ["C", "4e", 0.2674, 0.663, 0.5636], ["N", "4e", 0.0084, 0.0005, 0.3187], ["N", "4e", 0.4238, 0.7405, 0.1029]], "relaxed_in": "r²SCAN", "starting_structure": "a measured one from the Crystallography Open Database"}, "values": {"bulk_modulus_GPa": 19.3, "shear_modulus_GPa": 6.6, "young_modulus_GPa": 17.8, "poisson_ratio": 0.35, "elastically_stable": true, "elastic_constants_GPa": {"C11": 25.3, "C12": 13.2, "C13": 18.3, "C22": 26.3, "C23": 9.1, "C33": 52.6, "C44": 4.1, "C55": 9.4, "C66": 4.6, "C15": -5.6, "C25": 1.6, "C35": -6.6, "C46": -1.2}, "density_g_per_cm3": 5.45, "hydrostatic_bulk_modulus_GPa": 17.9, "bulk_modulus_bounds_GPa": [17.9, 20.6], "shear_modulus_bounds_GPa": [5.3, 7.9], "universal_anisotropy_index": 2.5, "bulk_over_shear_modulus": 2.92, "young_moduli_along_x_y_z_GPa": [12.5, 16.9, 38.5], "linear_compressibilities_along_x_y_z_per_TPa": [26.8, 20.6, 8.45], "longitudinal_sound_speed_km_per_s": 2.27, "transverse_sound_speed_km_per_s": 1.1, "mean_sound_speed_km_per_s": 1.24, "debye_temperature_K": 137, "minimum_lattice_thermal_conductivity_W_per_m_K": 0.34}, "measured": ["Measured on Tl2Pt(CN)4 (phase not stated): density 5.44 g/cm³ (single crystal, X-ray density from cell volume, orthorhombic, X-ray diffraction)."], "ground_state": {"method": "r²SCAN", "program": "dft", "energy_above_hull_meV_per_atom": 175, "magnetic_order": "none"}, "notes_on_the_results": {"notes": ["The crystal is so anisotropic that its polycrystal's shear modulus, and what follows from that, is only a rough guide."]}, "run_times": {"this_property": ["r²SCAN relaxation in a fixed cell for the elastic constants, 9 runs (22 atoms, 54 k-points): from 9 s (1 step) to 28 s (4 steps) on 16 vCPUs (AMD EPYC), summing to 2.8 min."]}}